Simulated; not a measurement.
{"formula": "CaZn2Sb2", "space_group": "P-3m1", "property": "point defect", "of": {"defect": "O on Sb's site"}, "method": {"name": "HSE06 supercell at one k-point, with the atoms held where r²SCAN+rVV10 left them after a search in PBEsol, and corrected for its size", "program": "VASP 6.6.1, with our DFT code for the band gap and the permittivities, and pydefect 0.10.1 for the correction"}, "notes": ["Only the nearest neighbours are listed, so longer bonds may be left out.", "A shallow level's depth isn't the hybrid's own, since the model takes its mass and permittivity from the study in r²SCAN.", "The remaining notes are on the crystal's structure and ground state.", "With spin–orbit coupling a gap in r²SCAN+rVV10 is usually too narrow, so it needn't be nearer the real one than the gap without."], "caution": "Some of these results are doubtful; see the notes after them.", "values": {"host_band_gap_eV": 0.5, "stable_charges": [0, -1], "further_charges_may_be_stable": true, "transition_levels": [{"charges": "0/-1", "above_valence_band_eV": 0.0, "below_conduction_band_eV": 0.5, "kind": "shallow acceptor"}]}, "structure": {"cell": {"a": 4.42, "c": 7.413}, "sites": [["Ca", "1a", 0, 0, 0], ["Zn", "2d", "1/3", "2/3", 0.3684], ["Sb", "2d", "1/3", "2/3", 0.7422]], "relaxed_in": "r²SCAN+rVV10", "starting_structure": "a measured one from the Crystallography Open Database"}, "ground_state": {"method": "r²SCAN+rVV10", "program": "our DFT code", "energy_above_hull_meV_per_atom": 0, "magnetic_order": "none"}, "notes_on_the_results": {"notes": ["Charges from +1 to −3 were calculated, in a supercell of 50 atoms whose images lie 10.7 Å apart. There, at one mean-value k-point, away from Γ, VASP relaxed 22 defect structures with PBEsol, and then, with r²SCAN+rVV10, the best at each charge that the defect held. A relaxation stops, often at its first step in the second functional, once it is predicted to gain under 4 meV more in the first or 8 meV in the second, and that gain is counted. One that runs out of steps may have up to 50 meV left. The size correction (after Kumagai and Oba) uses a static permittivity of 19 to 22 by axis, from our DFT code's perturbation theory with r²SCAN. That functional gives this crystal a direct gap of only 0.16 eV, so the permittivity is a rough one, from a coarse k-mesh that avoids the points of high symmetry.", "VASP then ran HSE06 on four of the defect's structures and on the perfect cell, with the atoms held. Those are the states that were stable in r²SCAN or might become so, and the hybrid hasn't tested any other charge. The valence-band top is the perfect cell's highest level, moved by r²SCAN's step from its k-point to the true top, and the gap of 0.5 eV is HSE06's by our DFT code. Spin–orbit coupling is left out, and may narrow that gap by up to a few tenths of an eV.", "A charge of −2 isn't counted, since in r²SCAN the last carrier at −2 lies on the host, and is repelled by the defect.", "As the Fermi level rises through the gap, the defect's charge seems to go from 0 to −1, then −2. (0/−1) is shallow: no deeper state of its hole was found, and a hydrogen-like model with a calculated band mass of 0.27 free-electron masses binds it by under 0.01 eV. (−1/−2) isn't settled, and came out 0.42 eV above the valence-band top and 0.09 eV below the conduction-band bottom. No positive state was found to be stable in the gap.", "Counting from the valence-band top, the study from r²SCAN+rVV10's energies, in the same gap, has (0/−1) shallow, under 0.01 eV from the valence-band top by a hydrogen-like model; (−1/−2) at 0.30 eV. Not all of that study's levels are settled.", "At a charge of −1, it has 1 Zn at 1.88 Å and 3 Ca at 2.23 to 2.31 Å, where Sb had 4 Zn at 2.68 to 2.77 Å and 3 Ca at 3.19 Å (of which 3 Zn are now 3.61 to 4.27 Å away), and lies 1.4 Å off the site, and one Zn atom has moved 2.7 Å towards the defect's site. At a charge of −2, with one unpaired electron and 43% of the atoms' spin on three Zn, it has 1 Zn at 1.90 Å and 3 Ca at 2.21 to 2.30 Å, where Sb had 4 Zn at 2.68 to 2.77 Å and 3 Ca at 3.19 Å (of which 3 Zn are now 3.54 to 4.31 Å away), and lies 1.4 Å off the site, and one Zn atom has moved 2.7 Å towards the defect's site.", "In HSE06 some of the charge is in a band at a charge of 0, so that state is left out.", "That near the conduction-band bottom, and at so high a charge, (−1/−2) may not lie in the gap at all, given the error of the correction for the cell's size.", "These further numbers aren't settled. A state at a charge of 0 isn't counted, since some of the charge is in a band. If it is counted, then by HSE06's own states, at 0, −1, −2 and −3, (0/−1) lies 0.19 eV inside the valence band. The energy of so spread a hole depends on the cell. At its one k-point, the perfect crystal's highest filled level lies 0.37 eV below the valence-band top, and the hole gains up to 0.10 eV by exchange with itself.", "The remaining notes are on the crystal's structure and ground state.", "In r²SCAN+rVV10, a gap as narrow as this crystal's is often half the real one, or less."], "on_the_method": {"known_error": "Twenty donors' levels were 0.13 eV from measured ones on average, but the eight deeper than 0.1 eV were 0.3 off and the worst 1.2."}}, "run_times": {"this_property": ["Our DFT code, r²SCAN single point, 2 runs (5 atoms): 6 s (75 k-points) and 7 s (375 k-points) on 4 vCPUs (AMD EPYC).", "Our DFT code, r²SCAN single point with band energies, 3 runs (5 atoms, 240 k-points): from 7 s (bands at 3 k-points) to 18 s (bands at 139 k-points) on 4 vCPUs, summing to 33 s.", "Our DFT code, HSE06 single point (5 atoms, 144 k-points): 20 s on 16 vCPUs (AMD EPYC).", "Our DFT code, HSE06 single point with band energies (5 atoms, 144 k-points, bands at 4 k-points): 43 s on 16 vCPUs (AMD EPYC).", "Our DFT code, r²SCAN single point with band energies (5 atoms, 196 k-points, bands at 4 k-points): 7 s on 4 vCPUs (AMD EPYC).", "Our DFT code, r²SCAN DFPT permittivity and Born charges with their ground state (5 atoms, 75 k-points): 2.3 min on 4 vCPUs (AMD EPYC).", "Our DFT code, r²SCAN DFPT Γ-point phonons with their ground state (5 atoms, 75 k-points): 4.5 min on 4 vCPUs (AMD EPYC).", "pydefect, finite-size charge corrections, 25 runs: 1 to 3 s each on 4 vCPUs (AMD EPYC), summing to 57 s.", "Its runs, timed or not, include those on the perfect crystal, and the semilocal search for the defect's structures."]}}